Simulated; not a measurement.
{"film": "amorphous In–Ga–Zn oxide (In:Ga:Zn = 2:3:1)", "defect": "one H in an oxygen vacancy", "method": "Plane-wave PAW DFT in VASP 6.6.1, with the potentials In_d, Ga_d_GW, Zn, O and H, at 450 eV, in a periodic amorphous cell of about 72 metal atoms, made self-consistent at the one k-point (¼, ¼, ¼). Each run begins with a rough one in PBEsol, which in a charged cell gives a BRMIX warning, as it starts from neutral atoms. Every run is a single point at a structure that r²SCAN relaxed in our DFT code, in a cell that a learned potential had quenched. A defect's structure is a minimum from a search about one site. It needn't be the lowest there, nor its charge the stable one. The cell has one defect for about 100 O, and a uniform background cancels any charge. Its O are matched to the perfect film's by the least movement, which also names any vacant site, and a distance from the defect is from the nearest of that site and its H. r²SCAN and LAK are meta-GGAs, and HSE06 is a screened hybrid. A quadrupole coupling, as NMR sees it, is C_Q = eQV_zz/h, where V_zz is the largest principal value in size of the electric field gradient at the nucleus, with the atoms at rest and no spin. η is that tensor's asymmetry, from 0 to 1, and near 1 the sign of C_Q means little. Q is 2.85783 for ²H, −25.58 for ¹⁷O, 772 for ¹¹⁵In, 107 for ⁷¹Ga and 122 for ⁶⁷Zn, in mb (Pyykkö, Mol. Phys. 116, 1328, 2018), the last good to 8%. The cores are frozen, so their polarisation is left out. The atoms described are any H, any hydroxyl's O, the nearest metal to any H on metal and, where electrons are trapped, the nearby metal or pair of metals whose spheres gain most s electrons in r²SCAN. Beside an H, those must also match the metals that hold the electrons in our DFT code. If that leaves no O or no metal, the most changed one is added, which is that within 4 Å whose 1s level the defect moves most, up or down. In, Ga and Zn count as bonded to O within 2.65, 2.35 and 2.5 Å, and to H within 2.45, 2.2 and 2.25, and H to O within 1.3.", "film's_making": "The film is modelled by 8 cubic, periodic and stoichiometric cells of 174 atoms, with no surface and no hydrogen of their own. A learned potential cooled each from a melt, at 10 K/ps from 1,900 to 700 K, at no pressure. r²SCAN relaxed the cells to zero pressure, though a cube keeps a shear stress of about 1 GPa, and aged them: it put a vacancy (neutral, and +2) or a proton at each O, or a hydride beside each metal atom, relaxed, undid that and relaxed again, and kept any form that was over 0.04 eV lower with no O–O or metal–metal bond. A wider search can still find lower ones. A sputtered or ALD film isn't made so, and its structure may differ.", "known_errors": "Against PySCF's r²SCAN with all electrons in 11 small molecules, the gradients at In, Ga and Zn were on average 10 to 12% too small with the usual potentials, and 2 to 4% with semicore ones, which free the next s and p shells. With either they were about 4% too small at O, and 3% too large at H. In four cells of amorphous InGaZnO₄, semicore potentials raised In's by 10%, Ga's by 9% and Zn's by 4%. No value here is corrected for that. In five defects' cells with the usual potentials, a cutoff of 600 eV or four k-points moved an element's in r²SCAN by under 1% on average. No larger cell was tried, and no second code has repeated a film.", "lab_check": "Against seven measured couplings of Zn, Ga and O in crystalline oxides and hydroxides, r²SCAN's median miss was 20%, which misses our bar of 15%, LAK's 20% and HSE06's 18%. r²SCAN's were 20 to 26% too small at three Ga, 43% at the one Zn, and up to 17% too large at three O. With semicore potentials, which we tried afterwards, its median miss was 18%. We found none at In or H, or in a film.", "series": "Quadrupole couplings: single H atoms in oxygen vacancies in amorphous In–Ga–Zn oxide (In:Ga:Zn = 2:3:1)", "cell": {"name": "cell 6, site 116", "atoms_with_no_defect": "In24 Ga36 Zn12 O102", "side_Å": 13.13, "film's_density_g/cm³": 5.81}, "charge": "−1", "hydrogen_is": "H on metal", "metals_about_the_vacant_site_in_the_perfect_film": "Ga2Zn", "atoms_within_4_Å_of_the_defect_or_described_below,_by_their_numbers_in_this_cell,_xyz_in_Å": "the vacant site: 0.40 0.46 2.42; H 173: 0.00 0.00 0.00; Ga 43: -0.48 -0.52 2.95; Ga 52: 1.46 -0.43 -0.16; Zn 63: 0.14 1.94 2.86; O 134: 0.56 1.86 -1.72; O 156: -2.73 -0.57 0.34; O 154: 1.65 -2.21 0.52; O 167: 0.24 -1.62 4.35; O 102: 2.74 0.87 0.41; O 90: 0.47 3.14 1.23; O 89: 1.70 -1.49 -1.89; O 166: -1.10 -2.07 2.00; O 77: -2.38 -0.36 3.30; O 131: -0.89 -2.69 -1.20; O 95: 1.03 2.69 4.54; Zn 71: -0.27 -1.69 -2.70; O 126: 3.05 -1.29 2.89; O 87: -1.82 2.42 3.96; Ga 30: 2.10 -1.70 4.35; In 12: -0.55 3.28 -0.79; Zn 62: 2.43 2.74 0.87; Zn 70: -2.70 -1.86 -1.01; Zn 69: -3.26 1.01 -0.44; In 15: -0.17 -3.46 0.84; O 99: -2.41 2.31 -1.42; O 98: 3.63 1.16 4.09; Zn 67: -0.61 2.18 5.58; Ga 41: -2.98 -1.45 1.92; Ga 37: 0.73 1.49 -3.47; In 18: 2.28 1.46 5.69; Ga 48: -3.20 1.15 3.86; O 169: -0.23 -0.19 -3.94", "about_this_form": ["A wider search in r²SCAN has since found a lower form at this site and charge.", "Its H is bonded as at charge +1, and metals nearby trap the two further electrons. Except in Ga-rich films with no In, such forms nearly always lie over their site's form at +1 in HSE06, even with the Fermi level at the conduction edge."], "nuclei": [{"nucleus": "²H of atom 173", "is": "an H on metal", "neighbours_(and_how_many_O_each_metal_has)": "Ga at 1.53 Å (3 O); nearest O at 2.59 and 2.81 Å", "C_Q_MHz": {"r²SCAN": 0.083, "LAK": 0.086, "HSE06": 0.083}, "η": {"r²SCAN": 0.04, "LAK": 0.04, "HSE06": 0.05}}, {"nucleus": "¹⁷O of atom 126", "is": "the most changed O within 4 Å", "neighbours_(and_how_many_O_each_metal_has)": "Ga at 1.79 Å (4 O), In at 2.11 Å (5 O), In at 2.14 Å (6 O)", "from_the_defect_Å": 3.22, "in_the_perfect_film": "Ga at 1.84 Å (4 O), Ga at 1.97 Å (4 O), In at 2.20 Å (5 O), In at 2.29 Å (6 O)", "moved_from_there_Å": 0.16, "in_the_perfect_film_in_r²SCAN": {"C_Q_MHz": 3.87, "η": 0.86}, "C_Q_MHz": {"r²SCAN": 4.77, "LAK": 4.45, "HSE06": 4.98}, "η": {"r²SCAN": 0.78, "LAK": 0.82, "HSE06": 0.75}}, {"nucleus": "⁷¹Ga of atom 52", "is": "the nearest metal to an H on metal", "neighbours": "O at 1.91, 1.92 and 2.04 Å; H at 1.53 Å; nearest metal Ga at 3.15 Å", "from_the_defect_Å": 1.53, "in_the_perfect_film": "O at 1.82, 1.83, 1.84 and 1.97 Å; nearest metal In at 2.95 Å", "moved_from_there_Å": 1.75, "in_the_perfect_film_in_r²SCAN": {"C_Q_MHz": 26.3, "η": 0.33}, "C_Q_MHz": {"r²SCAN": -32.9, "LAK": -33.1, "HSE06": -33.6}, "η": {"r²SCAN": 0.93, "LAK": 0.93, "HSE06": 0.94}}, {"nucleus": "⁷¹Ga of atom 43", "is": "a metal with a share of the trapped electrons", "neighbours": "O at 1.92, 1.92 and 1.93 Å; nearest metal Zn at 2.54 Å", "from_the_defect_Å": 1.42, "in_the_perfect_film": "O at 1.82, 1.83, 1.83 and 1.84 Å; nearest metal Ga at 2.76 Å", "moved_from_there_Å": 0.44, "s_electrons_gained_in_r²SCAN": 0.12, "in_the_perfect_film_in_r²SCAN": {"C_Q_MHz": 18.8, "η": 0.33}, "C_Q_MHz": {"r²SCAN": -28.6, "LAK": -29.8, "HSE06": -30.1}, "η": {"r²SCAN": 0.62, "LAK": 0.59, "HSE06": 0.6}}, {"nucleus": "⁶⁷Zn of atom 63", "is": "a metal with a share of the trapped electrons", "neighbours": "O at 2.04, 2.05 and 2.29 Å; nearest metal Ga at 2.54 Å", "from_the_defect_Å": 1.56, "in_the_perfect_film": "O at 1.96, 1.97, 2.04 and 2.08 Å; nearest metal Zn at 2.83 Å", "moved_from_there_Å": 0.49, "s_electrons_gained_in_r²SCAN": 0.09, "in_the_perfect_film_in_r²SCAN": {"C_Q_MHz": -19.1, "η": 0.33}, "C_Q_MHz": {"r²SCAN": 22.7, "LAK": 23.5, "HSE06": 23.5}, "η": {"r²SCAN": 0.34, "LAK": 0.38, "HSE06": 0.4}}], "other_atoms_within_4_Å": {"columns": "the atom (and its neighbours), its distance from the defect in Å, C_Q in MHz in the perfect film in r²SCAN, the same here in r²SCAN, LAK and HSE06, and η here in r²SCAN", "rows": ["O 134 (InGa) 2.59 -6.37 -6.41 -6.00 -6.70 0.73", "O 156 (GaZn2) 2.81 4.67 5.35 5.03 5.49 0.32", "O 154 (In2Ga2, was In2Ga) 2.81 5.59 -2.39 -2.31 -2.44 0.77", "O 167 (InGa2) 2.85 3.74 3.77 3.55 3.92 0.32", "O 102 (Ga2Zn) 2.91 5.84 5.60 5.19 5.83 0.87", "O 90 (InGaZn2) 2.93 1.69 1.89 1.79 2.00 0.64", "O 89 (Ga3Zn, was Ga2Zn) 2.94 4.57 2.05 1.97 2.14 0.54", "O 166 (InGa2) 2.97 4.58 5.36 4.99 5.58 0.61", "O 77 (Ga3) 3.03 5.10 4.24 3.84 4.45 0.42", "O 131 (In2Zn2) 3.08 -1.75 -1.47 -1.42 -1.52 0.91", "O 95 (In2Zn2) 3.14 -2.24 -2.26 -2.15 -2.33 0.41", "Zn 71 (4 O) 3.20 29.6 -35.1 -35.7 -36.7 0.69", "O 87 (GaZn3) 3.33 2.67 2.30 2.06 2.39 0.58", "Ga 30 (4 O) 3.36 11.9 -17.6 -17.6 -18.4 0.18", "In 12 (5 O) 3.42 -412 -388 -383 -413 0.87", "Zn 62 (4 O) 3.42 12.9 16.9 17.2 17.1 0.53", "Zn 70 (4 O) 3.43 21.1 21.1 21.4 21.7 0.95", "Zn 69 (3 O) 3.44 57.4 58.3 59.0 58.9 0.42", "In 15 (6 O, was 5 O) 3.56 -296 -320 -319 -340 0.66", "O 99 (InGaZn) 3.63 5.95 5.96 5.49 6.17 0.33", "O 98 (In2Ga) 3.70 4.98 5.17 4.78 5.42 0.34", "Zn 67 (4 O) 3.74 32.3 30.7 31.3 31.3 0.45", "Ga 41 (5 O) 3.83 -10.7 -12.1 -12.3 -12.5 0.69", "Ga 37 (4 O) 3.85 -19.4 18.6 18.8 19.5 0.78", "In 18 (5 O) 3.90 117 124 123 130 0.58", "Ga 48 (4 O) 3.94 8.8 -7.6 -7.6 -7.9 0.96", "O 169 (InGaZn2) 3.95 -2.93 -3.22 -3.11 -3.29 0.52"]}, "run_times": ["r²SCAN ground state, with core levels and field gradients, in VASP, 2 runs (174 atoms): 623 to 843 s each on 16 vCPUs (AMD EPYC, Intel Xeon).", "LAK ground state, with core levels and field gradients, in VASP (174 atoms): 879 s on 16 vCPUs (AMD EPYC).", "HSE06 ground state, with core levels and field gradients, in VASP (174 atoms): 2,126 s on 16 vCPUs (Intel Xeon)."]}